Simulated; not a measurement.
{"formula": "MgCu3Si2", "space_group": "Immm", "property": "optical response and colour of a metal", "method": {"name": "r²SCAN", "program": "dft", "known_error": "In our tests on 21 metals, its reflectance near 633 nm missed the measured one by 4 percentage points in the median, but by 19 to 28 in copper, TiN and AuAl₂, and in an earlier test by 38 in VN."}, "notes": ["The spectrum is that of independent particles, without local fields or spin–orbit coupling. The free electrons' damping isn't calculated, but taken as 0.1 eV. The transitions between bands are smeared by 0.1 eV, and their lifetimes, which would smooth peaks and dips, are left out.", "A reflectance is a flat surface's at normal incidence, and the colour is that of its mirror reflection in daylight. They and ε are means over polarisations. The film is free-standing and has that mean ε, and the sunlight is AM1.5G. The sphere is far smaller than the wavelength, and a value for a range is a mean over photon energy. The dip is the lowest clear local minimum from 390 to 750 nm, and its place is only rough.", "r²SCAN puts the filled d bands of Cu too high, so any transitions from them begin too low, in a true metal by some tenths of an eV.", "The lowest plasmon is taken as the first energy at which ε₁ rises through zero with an ε₂ under 2, or under 5 if that zero is sharp. The strongest peak of energy loss can lie far higher. Over 8 eV ε₁ often grazes zero, so the plasmon can be many eV wide, and another zero could have counted. Its energy hasn't been tested against measurement."], "values": {"unscreened_plasma_energy_of_free_electrons_eV": 5.63, "least_unscreened_plasma_energy_over_polarisations_eV": 5.13, "polarisation_of_plasmon_and_onset": "along a", "lowest_plasmon_eV": 16.72, "interband_onset_eV": null, "reflectance_percent": {"450 nm": 51, "550 nm": 35, "633 nm": 49, "650 nm": 53}, "permittivity_at_633_nm": {"ε1": -3.5, "ε2": 8.4}, "dip_in_reflectance": {"wavelength_nm": 570, "reflectance_percent": 33}, "interband_ε2": {"0.5 eV": 78, "0.75 eV": 53, "1 eV": 35, "1.25 eV": 26, "1.5 eV": 13, "2 eV": 7.7, "3 eV": 21, "5 eV": 6.0}, "plasmonic_quality_−ε1/ε2_at_633_nm": 0.42, "colour_CIELAB": {"L*": 69, "a*": 10, "b*": -13, "C*": 16}, "sunlight_absorbed_by_an_opaque_piece_percent": 36, "daylight_through_a_10_nm_film_percent": 41, "width_of_hyperbolic_range_eV": 0.0, "absorption_of_a_small_sphere_in_water_um2_per_um3": {"400 to 700 nm": 16, "700 to 1350 nm": 5.1}, "mean_interband_ε2_from_800_to_2500_nm": 39}, "structure": {"cell": {"a": 3.989, "b": 7.038, "c": 11.903}, "sites": [["Mg", "4i", 0, 0, 0.1326], ["Cu", "4g", 0, 0.3302, 0], ["Cu", "8l", 0, 0.1998, 0.3182], ["Si", "4h", 0, 0.3349, 0.5], ["Si", "4j", 0.5, 0, 0.314]], "relaxed_in": "r²SCAN", "starting_structure": "a calculated one from the Alexandria database"}, "ground_state": {"method": "r²SCAN", "program": "dft", "energy_above_hull_meV_per_atom": 97, "magnetic_order": "none"}, "notes_on_the_results": {"notes": ["The free electrons' plasma energy is 5.63 eV (6.5 along a, 5.1 along b and 5.2 along c). The plasmon is given for light polarised along a, where the crystal conducts best. That polarisation's ε₁ first rises through zero at 2.00 eV, but with an ε₂ of 6.5 that is too damped to count as a plasmon. The lowest zero that is sharp, or has little loss, is the plasmon at 16.72 eV.", "Up to 8 eV, the mean ε₂ of the transitions between bands has a local peak of 21 at 2.9 eV. For light polarised along a, the ε₂ of the transitions between bands is already over 1 at 0.3 eV, the lowest energy that is looked at, so no onset is given. A clear window, in which it stays under 1 just above the plasmon, is looked for only where the plasmon lies under 5 eV.", "At 633 nm, by axis, ε is −1.0 + 6.6i along a, −3.2 + 9.5i along b and −6.3 + 9.2i along c. Depending on the polarisation, it reflects 39% along a, 50% along b and 59% along c, a contrast of 20 points.", "Between 0.5 and 5 eV, a small sphere of it in water absorbs with its most prominent peak at 2.02 eV, where its cross-section for each volume is 24 μm² per μm³ and ε is −4.6 + 8.5i for the polarisation that absorbs most. By 5 eV that cross-section has risen further, to 86. The sphere's plasmon needs ε₁ near −3.5 and a small ε₂.", "From 2.85 eV to 3.30 eV, ε₁ is negative for one polarisation and positive for another, and that is the widest of several such stretches. But to count as hyperbolic it has to be larger in size than ε₂ in both, and no such range is 0.05 eV wide. Within that stretch it comes nearest at 3.08 eV, where ε is −1.0 + 25i along a, −4.2 + 23i along b and 2.1 + 16i along c."]}, "run_times": {"this_property": ["r²SCAN single point with independent-particle optics (12 atoms, 432 k-points, 129 bands, k·p interpolation between the k-points): 95 s on 4 vCPUs (AMD EPYC)."]}}